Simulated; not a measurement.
{"material": "amorphous MgZrO₃ on Ge", "family": "amorphous insulators on silicon, germanium and other cubic channels", "design": {"channel": "Ge", "host": "Mg", "guest": "Zr", "share": 0.5, "nitrogen": 0}, "what": "one cell of amorphous MgZrO₃", "formula": "Mg22Zr22O66", "method": "Quenched from the melt with the learned potential PET-MAD, which also gave the vibrations, and relaxed with its cell in r²SCAN (our DFT code). The gap with vibrations is from one snapshot, so its difference from the gap at rest is noisy. A gap is at Γ. It passes over one filled level for every 20 anions, and up to as many empty ones that are spread over fewer than ten atoms. The optical permittivity is from r²SCAN in VASP.", "check_against_measurements": {"summary": "This method failed its check, against internal photoemission from one group on 12 channels and photoemission from seven groups on silicon. Between channels, a change in the insulator's conduction edge over the channel's valence edge was 0.68 eV off (root mean square), where 0.5 was allowed and predicting no change gives 0.70. A change of insulator was 0.69 eV off for electrons, against 0.64, and 0.87 for holes, against 0.92. Without silica, both were about twice as far off as predicting no change. Against internal photoemission, the conduction edges of insulators other than silica lay 0.5 eV too low on silicon, on average, and 0.5 eV too high on germanium. Barriers for holes were 0.7 eV too high on average, and Al₂O₃'s and HfO₂'s on silicon 0.9 to 2.3 eV too high. Nine of the alloy channels weren't compared, SiGe among them. The channel's gap, which the barrier for electrons subtracts, is unchecked, as are the density, the permittivity and the bonds.", "properties": {}}, "caveats": ["By our own rule, a cell is partly crystallised if its cations' strongest Bragg peak is over half a perfect crystal's. Glassy ones have 0.15 to 0.4 of it, and some lie between.", "The hybrid's gaps of these glasses can miss those of real films by about 2 eV either way. Silica's is 9.9 eV against a measured 8.9 (Afanas'ev and Stesmans, 2000)."], "quench_ps": 14.4, "partly_crystallised": false, "density_g_cm3": 4.25, "optical_permittivity_zz": 3.647, "gap_ev": {"r2scan": 4.448, "hse06": 5.48, "dielectric_dependent_pbe0": 6.452, "dielectric_dependent_pbe0_with_vibrations": 6.066}, "cations": {"Mg": {"anions_around": 4.636, "median_bond_angstrom": 2.027}, "Zr": {"anions_around": 5.955, "median_bond_angstrom": 2.092}}, "largest_force_left_ev_angstrom": 0.028, "structure_from_learned_potential": {"lattice_angstrom": [[11.221, 0.0, 0.0], [0.0, 11.221, 0.0], [0.0, 0.0, 11.221]], "sites_fractional": [["O", 0.4023, 0.5417, 0.3988], ["O", 0.1671, 0.4984, 0.4489], ["O", 0.5008, 0.5516, 0.6342], ["Zr", 0.3449, 0.4328, 0.949], ["O", 0.9889, 0.5545, 0.09], ["Mg", 0.6905, 0.6304, 0.2387], ["O", 0.8578, 0.9383, 0.0337], ["O", 0.8844, 0.7143, 0.8921], ["O", 0.5499, 0.7828, 0.6869], ["Zr", 0.066, 0.1654, 0.2772], ["O", 0.0641, 0.9711, 0.9122], ["Mg", 0.2029, 0.1084, 0.9412], ["O", 0.4221, 0.3374, 0.2735], ["O", 0.9203, 0.4328, 0.4423], ["Mg", 0.5023, 0.2304, 0.8265], ["O", 0.7402, 0.4755, 0.6031], ["Mg", 0.8953, 0.4557, 0.2481], ["Zr", 0.8411, 0.5937, 0.4792], ["Mg", 0.9455, 0.7833, 0.3034], ["Mg", 0.7381, 0.1311, 0.1873], ["Mg", 0.6312, 0.7973, 0.5283], ["O", 0.6621, 0.6436, 0.4334], ["O", 0.9247, 0.9856, 0.6647], ["Mg", 0.8449, 0.3306, 0.5736], ["O", 0.9988, 0.3157, 0.6553], ["O", 0.3434, 0.9808, 0.6133], ["O", 0.7685, 0.1729, 0.5813], ["O", 0.7187, 0.7149, 0.0773], ["O", 0.7971, 0.7358, 0.6051], ["O", 0.1592, 0.7245, 0.9558], ["O", 0.9072, 0.0894, 0.2339], ["Mg", 0.7986, 0.2836, 0.9073], ["O", 0.5469, 0.3377, 0.5584], ["O", 0.4558, 0.1058, 0.4287], ["O", 0.5866, 0.2159, 0.1301], ["O", 0.008, 0.3255, 0.1872], ["Zr", 0.9513, 0.0972, 0.0303], ["Zr", 0.9981, 0.8247, 0.9797], ["Zr", 0.5892, 0.1657, 0.5344], ["O", 0.6841, 0.0952, 0.361], ["Zr", 0.6847, 0.8754, 0.0054], ["O", 0.5065, 0.4494, 0.0291], ["O", 0.521, 0.617, 0.1989], ["O", 0.0019, 0.695, 0.4514], ["O", 0.1729, 0.463, 0.8881], ["Zr", 0.4678, 0.0972, 0.0413], ["O", 0.8929, 0.9008, 0.4252], ["Mg", 0.1298, 0.659, 0.1256], ["Zr", 0.7784, 0.0438, 0.7259], ["O", 0.6632, 0.4159, 0.3374], ["O", 0.2471, 0.609, 0.2355], ["O", 0.2033, 0.0426, 0.341], ["O", 0.6725, 0.5825, 0.8604], ["Zr", 0.9581, 0.8315, 0.5804], ["Mg", 0.2425, 0.9725, 0.1777], ["O", 0.8154, 0.2042, 0.0543], ["Zr", 0.2759, 0.4432, 0.293], ["Mg", 0.3094, 0.1549, 0.6434], ["Mg", 0.2027, 0.9384, 0.7268], ["O", 0.0449, 0.6783, 0.6739], ["O", 0.3755, 0.2294, 0.9614], ["O", 0.5434, 0.0498, 0.8837], ["Zr", 0.8289, 0.5681, 0.9923], ["Zr", 0.5411, 0.9979, 0.3071], ["O", 0.5241, 0.8375, 0.3729], ["Zr", 0.17, 0.6626, 0.5336], ["O", 0.1215, 0.0891, 0.1161], ["O", 0.338, 0.8397, 0.7955], ["O", 0.0646, 0.2285, 0.9424], ["Zr", 0.3928, 0.7074, 0.2931], ["Mg", 0.7304, 0.7308, 0.7676], ["O", 0.2549, 0.3064, 0.5841], ["O", 0.2863, 0.7636, 0.4341], ["Mg", 0.1434, 0.6133, 0.8042], ["O", 0.4004, 0.0607, 0.2083], ["O", 0.742, 0.4785, 0.1278], ["O", 0.1952, 0.2861, 0.3437], ["Mg", 0.3509, 0.4407, 0.6415], ["Mg", 0.5475, 0.6249, 0.0136], ["Zr", 0.4849, 0.9503, 0.7226], ["Mg", 0.3368, 0.1793, 0.3273], ["Mg", 0.253, 0.9322, 0.4703], ["Mg", 0.8561, 0.0727, 0.4215], ["O", 0.1349, 0.8669, 0.581], ["O", 0.1932, 0.1096, 0.7624], ["O", 0.7222, 0.8984, 0.8265], ["Zr", 0.5751, 0.3838, 0.1794], ["Mg", 0.0356, 0.1893, 0.7683], ["O", 0.8733, 0.1409, 0.8389], ["O", 0.3242, 0.8139, 0.162], ["Zr", 0.0633, 0.3913, 0.0218], ["O", 0.6217, 0.9878, 0.1357], ["O", 0.8992, 0.4236, 0.9181], ["O", 0.5188, 0.8028, 0.9781], ["O", 0.8516, 0.6271, 0.2996], ["Mg", 0.4149, 0.6779, 0.7348], ["Zr", 0.3375, 0.8003, 0.9737], ["O", 0.6297, 0.9837, 0.6028], ["O", 0.3194, 0.9854, 0.9994], ["O", 0.4342, 0.3919, 0.7904], ["Zr", 0.6164, 0.4569, 0.7395], ["O", 0.9938, 0.1908, 0.4424], ["O", 0.6614, 0.2996, 0.8086], ["Zr", 0.0941, 0.337, 0.5077], ["Zr", 0.5622, 0.4927, 0.4631], ["O", 0.4814, 0.145, 0.6805], ["O", 0.2362, 0.4109, 0.105], ["O", 0.0357, 0.8025, 0.1555], ["O", 0.268, 0.5969, 0.6738], ["O", 0.3848, 0.6183, 0.9169]]}, "structure_after_r2scan": {"lattice_angstrom": [[11.121, 0.088, -0.026], [0.088, 11.287, -0.005], [-0.026, -0.005, 11.199]], "sites_fractional": [["O", 0.4042, 0.5448, 0.4015], ["O", 0.1699, 0.4976, 0.4528], ["O", 0.5018, 0.5493, 0.6313], ["Zr", 0.3432, 0.4325, 0.9475], ["O", 0.9939, 0.564, 0.0761], ["Mg", 0.6898, 0.6325, 0.2384], ["O", 0.8564, 0.9417, 0.0344], ["O", 0.8779, 0.7208, 0.8914], ["O", 0.5506, 0.7816, 0.6853], ["Zr", 0.066, 0.1672, 0.2782], ["O", 0.0649, 0.9711, 0.9153], ["Mg", 0.2031, 0.1096, 0.9418], ["O", 0.4281, 0.3426, 0.281], ["O", 0.9217, 0.4303, 0.4452], ["Mg", 0.5026, 0.2316, 0.8257], ["O", 0.7388, 0.4731, 0.6013], ["Mg", 0.871, 0.4391, 0.2592], ["Zr", 0.8422, 0.5917, 0.4795], ["Mg", 0.9447, 0.7784, 0.3018], ["Mg", 0.7356, 0.1291, 0.1857], ["Mg", 0.6304, 0.7939, 0.526], ["O", 0.6614, 0.6398, 0.4322], ["O", 0.9238, 0.9778, 0.6705], ["Mg", 0.8434, 0.3275, 0.5731], ["O", 0.9987, 0.3183, 0.6561], ["O", 0.3434, 0.981, 0.6149], ["O", 0.7705, 0.1693, 0.581], ["O", 0.722, 0.7172, 0.0818], ["O", 0.7967, 0.7332, 0.6036], ["O", 0.1606, 0.7269, 0.9538], ["O", 0.9069, 0.0916, 0.2352], ["Mg", 0.798, 0.2851, 0.9083], ["O", 0.5483, 0.3336, 0.5538], ["O", 0.4543, 0.1006, 0.4301], ["O", 0.5841, 0.2178, 0.1299], ["O", 0.0022, 0.3295, 0.1887], ["Zr", 0.9515, 0.0984, 0.0308], ["Zr", 0.9968, 0.8258, 0.9801], ["Zr", 0.589, 0.1613, 0.534], ["O", 0.683, 0.0932, 0.3607], ["Zr", 0.6853, 0.8746, 0.0044], ["O", 0.509, 0.4462, 0.0244], ["O", 0.5205, 0.6101, 0.1977], ["O", 0.0034, 0.6929, 0.4503], ["O", 0.1711, 0.4626, 0.8871], ["Zr", 0.4665, 0.0998, 0.0415], ["O", 0.8913, 0.8985, 0.4232], ["Mg", 0.133, 0.6607, 0.1228], ["Zr", 0.7786, 0.0448, 0.7277], ["O", 0.6785, 0.4144, 0.3339], ["O", 0.2457, 0.6116, 0.2394], ["O", 0.2028, 0.0441, 0.3425], ["O", 0.6719, 0.5833, 0.8588], ["Zr", 0.9567, 0.8289, 0.5795], ["Mg", 0.2444, 0.9743, 0.1784], ["O", 0.8136, 0.2058, 0.0553], ["Zr", 0.2761, 0.4463, 0.2961], ["Mg", 0.3091, 0.154, 0.6452], ["Mg", 0.2005, 0.9398, 0.7277], ["O", 0.0437, 0.6782, 0.6729], ["O", 0.3733, 0.232, 0.9596], ["O", 0.5422, 0.0503, 0.885], ["Zr", 0.8301, 0.5717, 0.991], ["Zr", 0.5409, 0.9964, 0.3063], ["O", 0.5275, 0.8352, 0.3688], ["Zr", 0.1722, 0.6644, 0.5333], ["O", 0.1226, 0.0923, 0.1176], ["O", 0.3391, 0.8415, 0.7963], ["O", 0.0648, 0.231, 0.9453], ["Zr", 0.394, 0.7068, 0.2947], ["Mg", 0.7271, 0.7333, 0.7658], ["O", 0.2564, 0.3052, 0.5847], ["O", 0.2892, 0.7654, 0.4353], ["Mg", 0.1438, 0.6141, 0.8049], ["O", 0.3994, 0.0644, 0.2088], ["O", 0.7394, 0.4809, 0.1228], ["O", 0.195, 0.2885, 0.3418], ["Mg", 0.3505, 0.4413, 0.6383], ["Mg", 0.547, 0.6211, 0.0109], ["Zr", 0.4872, 0.9496, 0.7247], ["Mg", 0.3386, 0.1823, 0.3291], ["Mg", 0.2531, 0.9329, 0.4717], ["Mg", 0.8575, 0.0709, 0.4197], ["O", 0.1353, 0.8644, 0.5816], ["O", 0.1917, 0.1103, 0.7632], ["O", 0.7165, 0.9009, 0.8248], ["Zr", 0.5768, 0.3863, 0.177], ["Mg", 0.0365, 0.1966, 0.7721], ["O", 0.875, 0.1422, 0.8395], ["O", 0.3254, 0.8139, 0.1623], ["Zr", 0.0612, 0.3945, 0.0245], ["O", 0.6199, 0.9876, 0.1341], ["O", 0.8968, 0.4234, 0.9196], ["O", 0.5211, 0.7986, 0.9755], ["O", 0.8526, 0.621, 0.2998], ["Mg", 0.4162, 0.678, 0.7338], ["Zr", 0.3383, 0.8013, 0.9733], ["O", 0.631, 0.9827, 0.6033], ["O", 0.3205, 0.9864, 0.0011], ["O", 0.4341, 0.3927, 0.7884], ["Zr", 0.6167, 0.4568, 0.7397], ["O", 0.9942, 0.1904, 0.4443], ["O", 0.6623, 0.2983, 0.8053], ["Zr", 0.0938, 0.3376, 0.5082], ["Zr", 0.5663, 0.487, 0.4612], ["O", 0.4825, 0.1435, 0.6815], ["O", 0.2368, 0.4142, 0.1068], ["O", 0.0356, 0.8035, 0.1555], ["O", 0.269, 0.5981, 0.6744], ["O", 0.3839, 0.6178, 0.9168]]}, "run_times": ["r²SCAN and HSE06 on the channel's crystal in our DFT code (8 atoms): 44 s on 16 vCPUs (Intel Xeon).", "melt, quench and vibrations of the glass with PET-MAD, 6 runs (110 atoms): 1,913 to 2,056 s each on 4 vCPUs (AMD EPYC).", "r²SCAN relaxation of the glass in our DFT code, 6 runs (110 atoms): 125 to 583 s each on 16 vCPUs (AMD EPYC).", "levels of the glass in our DFT code, once with HSE06 and twice with dielectric-dependent PBE0, 6 runs (110 atoms): 225 to 669 s each on 16 vCPUs (AMD EPYC).", "melt and quench of the insulator on the channel with PET-MAD, 10 runs (239 atoms): 632 to 1,253 s each on 16 vCPUs (AMD EPYC, Intel Xeon).", "r²SCAN relaxation of the stack in our DFT code, 10 runs (239 atoms): 244 to 863 s each on 16 vCPUs (AMD EPYC, Intel Xeon)."]}